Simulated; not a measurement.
{"formula": "AgAsSe3F6", "space_group": "C2/m", "property": "Seebeck coefficient against doping and temperature", "of": {"carriers": "holes"}, "method": {"name": "Boltzmann equation at a constant relaxation time, on r²SCAN's bands with spin–orbit coupling and without rVV10", "program": "The DFT code and BoltzTraP2 26.3.1", "known_error": "In our only tests with gaps over 1 eV in r²SCAN, on three oxides and TiCoSb, whose gaps reach 2.2 eV, it fell short of all 14 measured coefficients, typically by a third."}, "notes": ["BoltzTraP2 interpolated the bands from 146 k-points that symmetry leaves distinct, and misses further points near the edges by about 1 meV.", "Each mass is that of one parabolic band with as many holes and the same conductivity or Seebeck coefficient.", "While one sign of carrier conducts, the coefficient depends on how the relaxation time changes with energy, and not on its length. The second set of values has scattering in proportion to the density of states, which in doped crystals missed measurements by more, nearly always falling short, and sometimes had the wrong sign.", "Doping only moves the Fermi level in the static crystal's bands, which is crude at 10²¹ per cm³. Phonon drag and polarons are left out, and whether the crystal can be so doped or so heated isn't calculated.", "The remaining notes are on the crystal's structure and ground state.", "r²SCAN+rVV10 puts Cu's and Ag's filled d levels too high, so such a compound's gap is typically 1 to 2 eV too narrow, and can close."], "caution": "Some of these results are doubtful; see the notes after them.", "structure": {"cell": {"a": 9.196, "b": 15.287, "c": 5.228, "beta": 92.59}, "sites": [["Ag", "2a", 0, 0, 0], ["Ag", "2d", 0, 0.5, 0.5], ["As", "4g", 0, 0.3244, 0], ["Se", "4i", 0.2249, 0, 0.6195], ["Se", "8j", 0.1099, 0.1184, 0.3949], ["F", "8j", 0.099, 0.3278, 0.2906], ["F", "8j", 0.1123, 0.2445, 0.8837], ["F", "8j", 0.1148, 0.4066, 0.887]], "relaxed_in": "r²SCAN+rVV10", "starting_structure": "a measured one from the Crystallography Open Database"}, "values": {"net_doping_per_cm3": [1e+18, 1e+19, 1e+20, 1e+21], "seebeck_coefficient_microvolt_per_K": {"300 K": [667, 469, 274, 94], "600 K": [745, 547, 349, 161], "900 K": [789, 591, 393, 200]}, "seebeck_coefficient_with_scattering_by_density_of_states_microvolt_per_K": {"300 K": [614, 417, 231, 98], "600 K": [722, 524, 329, 148], "900 K": [774, 576, 379, 190]}, "seebeck_coefficient_by_axis_microvolt_per_K": {"best conducting": {"300 K": [678, 480, 284, 94], "600 K": [734, 536, 337, 139], "900 K": [764, 566, 368, 173]}, "second": {"300 K": [610, 412, 214, 151], "600 K": [858, 660, 466, 290], "900 K": [893, 695, 496, 282]}, "third": {"300 K": [641, 444, 253, 24], "600 K": [668, 470, 271, 73], "900 K": [702, 504, 305, 107]}}, "conductivity_over_relaxation_time_1e18_per_ohm_m_s": {"300 K": [0.0064, 0.064, 0.62, 5.0], "600 K": [0.0052, 0.052, 0.52, 4.8], "900 K": [0.0049, 0.049, 0.49, 4.7]}, "conductivity_over_relaxation_time_by_axis_1e18_per_ohm_m_s": {"best conducting": {"300 K": [0.015, 0.15, 1.5, 13], "600 K": [0.013, 0.13, 1.3, 11], "900 K": [0.011, 0.11, 1.1, 10]}, "second": {"300 K": [0.0022, 0.021, 0.19, 0.96], "600 K": [0.0019, 0.019, 0.2, 2.4], "900 K": [0.0031, 0.032, 0.32, 3.7]}, "third": {"300 K": [0.0017, 0.017, 0.15, 0.83], "600 K": [0.001, 0.01, 0.097, 0.59], "900 K": [0.00065, 0.0065, 0.063, 0.44]}}, "undoped_seebeck_coefficient_microvolt_per_K": {"900 K": -226}, "undoped_seebeck_coefficient_with_scattering_by_density_of_states_microvolt_per_K": {"900 K": -486}, "undoped_seebeck_coefficient_by_axis_microvolt_per_K": {"best conducting": {"900 K": 170}, "second": {"900 K": -180}, "third": {"900 K": -1019}}, "undoped_conductivity_over_relaxation_time_1e18_per_ohm_m_s": {"900 K": 5.3e-05}, "undoped_conductivity_over_relaxation_time_by_axis_1e18_per_ohm_m_s": {"best conducting": {"900 K": 7.6e-05}, "second": {"900 K": 4.1e-05}, "third": {"900 K": 4e-05}}, "undoped_carriers_of_each_sign_per_cm3": {"900 K": 4300000000000000.0}, "fermi_level_below_the_valence_band_top_eV": {"300 K": [-0.14, -0.08, -0.02, 0.07], "600 K": [-0.33, -0.22, -0.09, 0.05], "900 K": [-0.54, -0.36, -0.18, 0.02]}, "conductivity_mass_in_electron_masses": {"300 K": [4.4, 4.4, 4.5, 5.7], "600 K": [5.4, 5.4, 5.5, 5.9], "900 K": [5.7, 5.7, 5.8, 6.0]}, "seebeck_mass_in_electron_masses": {"300 K": [3.8, 3.8, 3.8, 3.3], "600 K": [3.5, 3.5, 3.5, 3.4], "900 K": [3.3, 3.3, 3.3, 3.2]}, "highest_power_factor_over_relaxation_time_1e10_W_per_m_K2_s": {"300 K": 6.1, "600 K": 12, "900 K": 19}, "doping_at_that_power_factor_per_cm3": {"300 K": 4e+20, "600 K": 1e+21, "900 K": 1e+21}, "seebeck_coefficient_at_that_power_factor_microvolt_per_K": {"300 K": 172, "600 K": 161, "900 K": 200}, "gap_of_these_bands_eV": 1.89}, "ground_state": {"method": "r²SCAN+rVV10", "program": "dft", "energy_above_hull_meV_per_atom": 0, "magnetic_order": "none"}, "notes_on_the_results": {"notes": ["The bands have a gap of 1.89 eV, against a gap of 1.92 eV without spin–orbit coupling.", "Within 0.3 eV of their top, the valence bands have maxima at the zone-boundary point k = (0, 1, 0) (one valley) and at Γ (one valley, 0.15 eV lower). Here k is in the reciprocal axes of the conventional cell. Valleys with a barrier of under 15 meV between them count as one.", "The undoped values hang on the gap, and the coefficient above all on the assumption that electrons and holes have the same relaxation time. At 900 K they hold only for a perfect crystal, since a real one's defects can outnumber so few carriers. At 900 K the coefficient can be tens of μV/K off, since the sums count no state over 18 kT from the Fermi level. At 300 and 600 K the gap is too wide for the sums to give them.", "The values without an axis are for grains of all orientations side by side. In so low a symmetry the axes are the conductivity's principal ones, which are found anew at each doping and temperature. It can conduct under 5% as well along the third as it does at best, so the coefficient there is of little use.", "The highest power factor is sought among the dopings of 10¹⁷ to 10²¹ per cm³ that give the coefficient the carriers' own sign, and leave the Fermi level within 0.5 eV of the gap. At 600 and 900 K it is still rising at one of those limits."]}, "run_times": {"this_property": ["r²SCAN single point (22 atoms, 36 k-points): 12 s on 4 vCPUs (AMD EPYC).", "r²SCAN single point (22 atoms, 120 k-points): 12 s on 16 vCPUs (AMD EPYC).", "r²SCAN single point with band energies (22 atoms, 36 k-points, bands at 64 k-points): 11 s on 16 vCPUs (AMD EPYC).", "r²SCAN single point with band energies, 2 runs (22 atoms, 36 k-points): 15 s (bands at 6 k-points) and 15 s (bands at 10 k-points) on 4 vCPUs (AMD EPYC).", "r²SCAN+SOC single point with band energies, 2 runs (22 atoms, 36 k-points): 31 s (bands at 39 k-points) and 2.0 min (bands at 135 k-points) on 16 vCPUs (AMD EPYC).", "BoltzTraP2, band interpolation and Boltzmann transport (22 atoms, 11 bands, 146 irreducible k-points): 4 s on 4 vCPUs (AMD EPYC).", "BoltzTraP2, band interpolation and search for valleys (22 atoms, 11 bands, 146 irreducible k-points): 2 s on 4 vCPUs (AMD EPYC).", "Together these used 49 vCPU-minutes."]}}